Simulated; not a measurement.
{"material": "amorphous SiO₂/largely crystalline HfO₂ with an oxide layer of Nb", "family": "dipole layers between amorphous silica and largely crystalline hafnia", "design": {"dopant": "Nb", "codopant": null, "share": 50}, "added_cations_1e14_per_cm2": {"Nb": 7.26}, "method": "Learned potentials made this structure. NEP89 quenched the two films, and PET-MAD relaxed them, and then, with every mass set to 25 u, melted the middle of the stack at 5000 K, held it at 3200 K for 4.5 ps, cooled it to 1400 K in 9 ps and then to 100 K, and relaxed it. r²SCAN at 500 eV (PAW, Γ point, dipole correction) then relaxed it for up to 12 steps, towards 0.12 eV/Å. Atoms tagged 0 stayed where the potentials put them, and those tagged 2 moved as one body. The undoped stacks' and crystalline oxides' values were calculated beforehand in the DFT code, with the same PAW files. A threshold shift is the vacuum step of a blank, which is the same stack with a layer of HfO₂, less this stack's.", "check_against_measurements": "This method missed its check: for six elements, differences between mean shifts were 0.32 V off, where 0.25 was allowed and predicting no change gives 0.44. That supports a large change's direction, and not its size. The other quantities are unchecked. No measured shift was compared for Nb.", "limits": "There is no silicon channel, gate metal or fixed charge, and the layer was put at the interface by hand. The potentials have no explicit long-range electrostatics. PET-MAD's energies favour large dipoles more than r²SCAN's do, so it probably exaggerates differences between layers. The slab's free faces can set its gap. The melt's height is fixed by an assumed volume for each oxide, which the added thickness mostly repeats.", "note": "This is one small glass. Its step scatters from glass to glass by 0.6 to 1.2 V, depending on the layer, so only the mean of many is a prediction. A state's shares are as the DFT code divides it among the atoms, and another division would give other shares.", "zero_of_the_shifts": "The blank only adds HfO₂ to HfO₂, which should shift nothing, yet its vacuum step lies 0.26 ± 0.05 V from that of the stack with no layer, for an unknown cause. So the zero of these shifts is unsure by about that much, and those from the blank were mostly more negative than the measured ones. This layer's mean shift is negative from the blank and positive from the stack with no layer, so the calculation doesn't show which way it moves a threshold.", "threshold_shift_of_all_cells_V": {"mean": -0.194, "standard_error": 0.054, "cells": 128, "mean_from_the_stack_with_no_layer": 0.071}, "r2SCAN": {"vacuum_step_hafnia_less_silica_eV": -0.98, "slab_gap_eV": 3.276, "highest_filled_state_shares": {"O": 0.94, "Si": 0.0, "Hf": 0.01, "Nb": 0.04}, "lowest_empty_state_shares": {"O": 0.3, "Si": 0.0, "Hf": 0.04, "Nb": 0.66}, "threshold_shift_V": -0.075, "largest_force_left_eV_per_angstrom": 0.444, "dopants": {"Nb": {"effective_coordination_number": 5.1, "oxygen_bond_angstrom": 1.962, "share_of_its_oxygens_on_Si": 0.0, "share_of_its_oxygens_on_Hf": 0.68}}, "Si_O_Si_bridges": 48, "oxygens_on_one_Si": 0, "O_O_bonds": 0}, "structure_from_the_learned_potentials": {"cell_angstrom": [10.5, 10.5, 30.0], "elements": "O Si O O O Si Si Si Si O O Si O O Si O O Si O O O Si O O O O O Si Si Si O O O O O Si O Si O Si O O O Si Si O O O Si Si O O Si O Si O O O O O O Si O O Si O O O O O O Si Hf O O Hf O Hf O Hf O O Hf O Hf O O O O O Hf Hf Hf O O Hf O O O Hf O Hf O Hf O O O O Hf Hf Hf Hf O Hf O O O Hf O O O O O Hf O Hf O O O O Hf O O O O Hf O O O O O Hf O O Nb O O Nb Nb Nb O O O O O Nb O Nb O O O Nb O O O O O O Nb O O O", "tags": "0001011010000111101011011110001101000101110000011001111010000110010101112222112111222211111122212211222211112211122221122121221111122111212222111111111111111111111111111111", "positions_angstrom": [[9.705, 2.914, 5.346], [5.353, 4.503, 6.757], [2.316, 9.972, 5.871], [6.141, 3.712, 10.66], [0.91, 6.389, 7.686], [9.225, 6.251, 11.881], [5.268, 10.443, 11.754], [0.956, 6.766, 6.087], [1.631, 7.034, 11.707], [6.154, 0.969, 7.952], [7.594, 1.298, 5.784], [10.492, 2.656, 8.496], [0.578, 3.699, 7.401], [7.678, 8.633, 10.369], [4.944, 2.658, 10.949], [1.533, 7.246, 10.094], [2.2, 10.083, 10.246], [9.18, 1.547, 6.122], [5.297, 10.081, 10.16], [6.654, 5.392, 6.377], [1.087, 3.663, 11.729], [2.292, 9.899, 11.863], [1.204, 1.643, 8.874], [1.013, 0.227, 12.473], [8.143, 7.304, 12.572], [5.608, 1.532, 11.916], [9.124, 4.627, 12.09], [7.882, 5.614, 7.383], [3.874, 9.891, 6.407], [2.011, 6.292, 8.872], [0.186, 6.721, 12.344], [6.41, 6.291, 10.017], [5.508, 2.968, 6.24], [2.62, 5.788, 11.993], [10.183, 0.298, 5.773], [0.75, 9.684, 6.336], [4.953, 0.424, 5.704], [7.746, 7.185, 9.652], [9.308, 1.839, 7.721], [2.418, 4.398, 11.177], [10.15, 0.064, 10.214], [3.67, 3.455, 11.521], [0.666, 5.363, 5.264], [6.073, 1.426, 6.387], [3.725, 6.947, 6.57], [9.153, 5.271, 6.538], [5.13, 4.514, 8.378], [2.245, 4.825, 9.593], [10.013, 3.413, 11.437], [10.303, 4.247, 6.079], [4.221, 5.457, 6.112], [9.877, 3.336, 9.823], [0.995, 0.086, 9.286], [9.924, 7.815, 15.372], [6.315, 4.757, 9.464], [3.804, 10.355, 7.971], [9.579, 1.964, 12.057], [2.442, 7.147, 5.634], [4.506, 8.368, 6.332], [0.769, 9.697, 7.969], [0.193, 8.203, 5.87], [7.779, 8.818, 12.001], [8.96, 9.876, 12.42], [7.91, 7.113, 8.033], [4.909, 0.551, 8.921], [2.188, 8.375, 12.356], [7.689, 4.542, 8.604], [4.392, 1.926, 9.606], [3.37, 6.848, 8.166], [3.759, 10.346, 12.346], [9.06, 6.465, 10.282], [10.032, 0.424, 11.788], [0.922, 6.505, 24.297], [0.914, 2.503, 22.729], [0.922, 5.028, 22.913], [4.42, 1.251, 24.31], [9.774, 8.861, 21.037], [9.56, 10.033, 19.328], [2.672, 5.355, 24.73], [2.856, 9.962, 19.192], [3.571, 2.404, 15.425], [4.446, 10.453, 15.244], [6.17, 3.915, 23.203], [6.172, 0.103, 24.736], [0.918, 1.248, 24.309], [7.918, 10.282, 22.915], [9.258, 1.901, 16.597], [2.77, 3.642, 21.082], [2.662, 8.864, 21.014], [7.209, 7.506, 16.484], [6.126, 4.748, 19.274], [4.398, 2.056, 20.678], [7.92, 6.504, 24.3], [4.417, 7.752, 22.722], [0.92, 10.283, 22.908], [9.829, 4.988, 19.271], [2.669, 2.545, 24.684], [7.915, 2.505, 22.724], [2.592, 9.479, 17.212], [9.731, 0.158, 15.622], [6.173, 7.794, 24.677], [7.919, 1.253, 24.308], [4.421, 10.28, 22.921], [2.67, 3.913, 23.208], [6.148, 6.288, 20.77], [0.996, 3.52, 19.316], [2.676, 1.427, 17.6], [0.369, 1.135, 18.801], [6.17, 9.166, 23.205], [9.669, 9.169, 23.194], [0.712, 2.588, 17.395], [0.766, 2.078, 20.674], [9.526, 3.621, 20.916], [4.421, 6.499, 24.305], [2.664, 7.797, 24.675], [9.662, 2.549, 24.686], [7.916, 7.754, 22.715], [0.975, 7.495, 20.619], [2.701, 6.286, 20.948], [9.671, 5.36, 24.727], [4.419, 5.028, 22.914], [4.462, 8.654, 19.134], [9.67, 7.8, 24.665], [4.42, 7.367, 20.631], [4.417, 2.501, 22.724], [2.669, 9.166, 23.2], [5.352, 1.646, 17.281], [1.164, 5.94, 19.175], [7.623, 3.251, 18.764], [4.308, 5.82, 19.104], [7.932, 7.306, 20.619], [9.671, 0.105, 24.725], [6.17, 5.353, 24.728], [9.739, 6.37, 20.826], [0.973, 8.792, 19.005], [7.883, 2.192, 20.567], [2.666, 0.103, 24.728], [9.836, 4.108, 17.444], [7.92, 5.032, 22.912], [0.922, 7.754, 22.711], [6.167, 2.546, 24.679], [9.668, 3.917, 23.209], [6.218, 1.013, 20.944], [4.355, 3.326, 19.137], [2.635, 0.451, 15.925], [8.155, 4.873, 15.676], [5.844, 4.251, 17.155], [4.212, 3.108, 16.984], [7.853, 3.36, 16.714], [6.146, 0.389, 16.005], [7.875, 8.712, 19.244], [2.545, 4.072, 17.505], [9.742, 9.763, 17.291], [2.52, 1.06, 20.598], [1.957, 6.888, 16.485], [6.241, 10.018, 19.467], [7.791, 10.361, 15.159], [0.876, 8.165, 16.809], [1.149, 9.687, 15.322], [0.997, 1.573, 15.618], [6.951, 2.265, 15.556], [2.704, 4.794, 19.488], [9.883, 6.959, 17.778], [7.827, 0.662, 19.132], [4.575, 0.54, 19.317], [7.906, 5.774, 19.096], [6.355, 9.465, 12.472], [9.578, 1.004, 20.93], [8.703, 6.698, 16.296], [6.242, 9.824, 17.492], [6.191, 3.58, 20.996], [6.138, 8.848, 21.068]]}, "structure_after_r2SCAN": {"cell_angstrom": [10.5, 10.5, 30.0], "elements": "O Si O O O Si Si Si Si O O Si O O Si O O Si O O O Si O O O O O Si Si Si O O O O O Si O Si O Si O O O Si Si O O O Si Si O O Si O Si O O O O O O Si O O Si O O O O O O Si Hf O O Hf O Hf O Hf O O Hf O Hf O O O O O Hf Hf Hf O O Hf O O O Hf O Hf O Hf O O O O Hf Hf Hf Hf O Hf O O O Hf O O O O O Hf O Hf O O O O Hf O O O O Hf O O O O O Hf O O Nb O O Nb Nb Nb O O O O O Nb O Nb O O O Nb O O O O O O Nb O O O", "tags": "0001011010000111101011011110001101000101110000011001111010000110010101112222112111222211111122212211222211112211122221122121221111122111212222111111111111111111111111111111", "positions_angstrom": [[9.705, 2.914, 5.346], [5.353, 4.503, 6.757], [2.316, 9.972, 5.871], [6.153, 3.695, 10.654], [0.91, 6.389, 7.686], [9.223, 6.242, 11.87], [5.267, 10.429, 11.744], [0.956, 6.766, 6.087], [1.629, 7.029, 11.712], [6.154, 0.969, 7.952], [7.594, 1.298, 5.784], [10.492, 2.656, 8.496], [0.578, 3.699, 7.401], [7.653, 8.62, 10.329], [4.957, 2.648, 10.95], [1.521, 7.236, 10.097], [2.191, 10.134, 10.31], [9.18, 1.547, 6.122], [5.271, 10.07, 10.153], [6.654, 5.392, 6.377], [1.105, 3.625, 11.713], [2.3, 9.904, 11.918], [1.204, 1.643, 8.874], [0.986, 0.154, 12.632], [8.123, 7.282, 12.532], [5.63, 1.513, 11.901], [9.15, 4.619, 12.083], [7.882, 5.614, 7.383], [3.874, 9.891, 6.407], [2.011, 6.292, 8.872], [0.174, 6.749, 12.358], [6.418, 6.271, 10.022], [5.508, 2.968, 6.24], [2.594, 5.77, 12.006], [10.183, 0.298, 5.773], [0.75, 9.684, 6.336], [4.953, 0.424, 5.704], [7.748, 7.167, 9.647], [9.308, 1.839, 7.721], [2.427, 4.387, 11.176], [10.196, 0.061, 10.288], [3.689, 3.455, 11.524], [0.666, 5.363, 5.264], [6.073, 1.426, 6.387], [3.725, 6.947, 6.57], [9.153, 5.271, 6.538], [5.13, 4.514, 8.378], [2.255, 4.827, 9.593], [10.025, 3.392, 11.444], [10.303, 4.247, 6.079], [4.221, 5.457, 6.112], [9.874, 3.323, 9.827], [0.996, 0.088, 9.306], [11.799, 8.235, 15.052], [6.317, 4.744, 9.464], [3.804, 10.355, 7.971], [9.613, 1.953, 12.089], [2.442, 7.147, 5.634], [4.506, 8.368, 6.332], [0.769, 9.697, 7.969], [0.193, 8.203, 5.87], [7.738, 8.784, 11.958], [8.876, 9.863, 12.361], [7.91, 7.113, 8.033], [4.909, 0.551, 8.921], [2.235, 8.363, 12.328], [7.689, 4.542, 8.604], [4.393, 1.922, 9.609], [3.37, 6.848, 8.166], [3.766, 10.393, 12.371], [9.072, 6.456, 10.27], [10.01, 0.395, 11.869], [2.715, 6.747, 24.075], [2.706, 2.745, 22.507], [2.715, 5.27, 22.691], [6.213, 1.493, 24.087], [11.542, 9.121, 20.79], [11.338, 10.309, 19.062], [4.464, 5.596, 24.507], [4.629, 10.252, 19.018], [5.397, 2.81, 15.18], [6.247, 10.828, 15.023], [7.962, 4.156, 22.981], [7.965, 0.345, 24.514], [2.711, 1.49, 24.087], [9.711, 10.524, 22.693], [11.07, 2.219, 16.383], [4.548, 3.917, 20.838], [4.452, 9.135, 20.796], [9.094, 7.915, 16.081], [7.918, 5.053, 19.107], [6.184, 2.349, 20.443], [9.713, 6.746, 24.078], [6.209, 7.994, 22.5], [2.713, 10.525, 22.686], [11.522, 5.204, 19.093], [4.462, 2.787, 24.461], [9.708, 2.746, 22.501], [4.34, 9.91, 17.013], [11.548, 0.511, 15.314], [7.965, 8.036, 24.455], [9.712, 1.495, 24.085], [6.214, 10.521, 22.698], [4.463, 4.154, 22.985], [7.948, 6.58, 20.585], [2.788, 3.767, 19.051], [4.462, 1.883, 17.311], [2.208, 1.378, 18.579], [7.962, 9.408, 22.983], [11.462, 9.411, 22.971], [2.45, 2.857, 17.164], [2.564, 2.356, 20.439], [11.358, 3.876, 20.741], [6.213, 6.741, 24.082], [4.456, 8.039, 24.452], [11.455, 2.79, 24.463], [9.708, 7.996, 22.492], [2.744, 7.742, 20.384], [4.477, 6.584, 20.706], [11.464, 5.601, 24.505], [6.212, 5.27, 22.692], [6.25, 8.962, 18.905], [11.463, 8.041, 24.442], [6.212, 7.657, 20.401], [6.209, 2.742, 22.502], [4.461, 9.407, 22.977], [7.166, 2.002, 17.046], [2.888, 6.186, 18.962], [9.563, 3.608, 18.626], [6.121, 6.123, 18.919], [9.724, 7.619, 20.385], [11.464, 0.346, 24.503], [7.963, 5.595, 24.506], [11.507, 6.62, 20.604], [2.767, 9.058, 18.772], [9.683, 2.444, 20.362], [4.458, 0.344, 24.506], [11.616, 4.436, 17.198], [9.712, 5.273, 22.69], [2.715, 7.995, 22.489], [7.96, 2.787, 24.456], [11.461, 4.158, 22.986], [8.003, 1.278, 20.705], [6.182, 3.626, 18.917], [4.437, 0.833, 15.674], [9.983, 5.222, 15.421], [7.724, 4.576, 17.004], [6.033, 3.458, 16.75], [9.675, 3.747, 16.493], [7.965, 0.754, 15.773], [9.647, 9.012, 18.993], [4.454, 4.536, 17.315], [11.561, 10.133, 17.006], [4.318, 1.336, 20.391], [3.8, 7.283, 16.274], [8.015, 10.324, 19.231], [9.594, 10.749, 14.895], [2.705, 8.556, 16.571], [3.014, 10.061, 15.047], [2.79, 1.939, 15.348], [8.776, 2.635, 15.337], [4.473, 5.096, 19.242], [11.675, 7.361, 17.458], [9.615, 0.966, 18.893], [6.346, 0.855, 19.062], [9.686, 6.124, 18.872], [6.307, 9.397, 12.435], [11.376, 1.266, 20.689], [10.578, 7.083, 15.943], [8.055, 10.168, 17.243], [7.988, 3.844, 20.795], [7.927, 9.135, 20.832]]}, "run_times": ["melt and quench of 2 cells with the learned potential PET-MAD, 64 runs (172 atoms): 2,460 to 5,323 s each on 4 vCPUs (AMD EPYC, Intel Xeon).", "r²SCAN relaxation, 128 runs (172 atoms): 103 to 619 s each on 16 vCPUs (AMD EPYC, Intel Xeon).", "HSE06 single point, 4 runs (172 atoms): 422 to 573 s each on 16 vCPUs (AMD EPYC)."]}